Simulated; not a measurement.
{"formula": "Sr4Bi2O", "space_group": "I4mm", "property": "vacancy", "of": {"defect": "Bi vacancy", "charge": 0}, "method": {"name": "r²SCAN+rVV10 supercell, relaxed in a fixed cell", "program": "dft", "known_error": "In 25 pure metals the vacancy's energy was 0.3 eV from the measured one on average and up to 1.1 eV off, and five vacancies other than O's in compounds with a gap were 0.2 to 1.1 eV too low; no alloy or metallic compound was checked, and of magnetic compounds only two oxides, whose O vacancies were 0.3 and 0.9 eV too high."}, "notes": ["Only the neutral defect was calculated, though in a crystal with a gap a charged one may cost less.", "An element's sites are numbered in the order in which the structure lists them.", "The values leave out spin–orbit coupling.", "The remaining notes are on the crystal's structure and ground state.", "Without spin–orbit coupling, the gap in r²SCAN+rVV10 of a compound of Pb, Bi or Po can be far wider than the real one, as it is in PbTe and Bi₂Te₃.", "With spin–orbit coupling a gap in r²SCAN+rVV10 is usually too narrow, so it needn't be nearer the real one than the gap without."], "values": {"formation_energy_with_its_atom_put_in_its_element_eV": null, "element_as": null, "change_of_net_moment_muB": null}, "structure": {"cell": {"a": 4.995, "c": 17.521}, "sites": [["Sr", "2a", 0, 0, 0], ["Sr", "2a", 0, 0, 0.3353], ["Sr", "4b", 0, 0.5, 0.1631], ["Bi", "2a", 0, 0, 0.5253], ["Bi", "2a", 0, 0, 0.8028], ["O", "2a", 0, 0, 0.1549]], "relaxed_in": "r²SCAN+rVV10", "starting_structure": "a calculated one from the Materials Project"}, "ground_state": {"method": "r²SCAN+rVV10", "program": "dft", "energy_above_hull_meV_per_atom": 0, "magnetic_order": "none"}, "notes_on_the_results": {"notes": ["Its energy isn't settled. One Sr lies 8.2 Å away, about as far as the supercell reaches, yet its bond to one O, which is 6.2 Å from the defect, goes from 3.26 to 3.52 Å. So the distortion may be that of the defect and its copies together, and a lone one's may differ. In a supercell of 63 atoms that repeats every 13.7 Å, the calculation gave 4.01 eV for the vacancy on Bi2, against rhombohedral Bi (space group R-3m). That is after 0.29 eV was taken off, by an estimate, for electrons or holes that crowd the bands. A lone vacancy's energy in this crystal may be very different, so nothing here counts as a value. A learned potential (PET-OMat) gave DFT its first guess."]}, "run_times": {"this_property": ["The learned potential PET-OMat, relaxations of a supercell with a vacancy (62 atoms, 2 defect positions): 56 s on 16 vCPUs (Intel Xeon).", "r²SCAN+rVV10 relaxation in a fixed cell, 9 runs (4 k-points): from 28 s (62 atoms, 4 steps) to 2.6 min (62 atoms, spin-polarised, 5 steps) on 16 vCPUs (Intel Xeon), summing to 10 min.", "r²SCAN+rVV10 single point, 17 runs: from 23 s (62 atoms, 4 k-points) to 1.9 min (62 atoms, 4 k-points, spin-polarised) on 16 vCPUs (Intel Xeon), summing to 19 min.", "r²SCAN+rVV10 single point, 2 runs (7 atoms): 9 s (36 k-points) and 11 s (72 k-points) on 4 vCPUs (Intel Xeon).", "Together these used 8.1 vCPU-hours.", "Its runs, timed or not, include those on the perfect crystal, but not any shared ones behind its element's energy."]}}